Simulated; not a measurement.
{"series": "O at the asymmetric 61.9° boundary (1 -5 5)/(-7 -1 1) (Σ17) of Mo (bcc)", "what_changes": "the coverage", "about": "These values are gathered from the members' own records, and the series may have further members that aren't given here. A pair of members is compared in the methods that have both. The methods disagree on it if two put it in opposite orders, each by more than any stated margin, and it's otherwise too close to tell if one is within that margin. Signs are counted likewise. A percentage is null where the mean size is within the margin. Agreement between methods doesn't show that they're right.", "quantities": [{"quantity": "the added specific resistance at 300 K, in fΩ m²", "methods_and_checks": ["Plane-wave DFT, of one flat boundary in a small repeat, which r²SCAN relaxed from learned potentials' proposals. Clean, it has about 0.95 fΩ m² in r²SCAN. A resistance is from the Landauer transmission, and leaves out the perfect crystals' ballistic one. We found no usable measurement of what a known amount of an impurity adds to a boundary's resistance. On elemental metals' clean boundaries this method missed its lab check, as in earlier studies, since real polycrystals resisted up to several times as much. These energies haven't been compared with measurements."], "members": [{"member": "1.41 per nm²", "note": "The host has changed its form, which the added resistance includes. With the guests taken out again, r²SCAN relaxes it to 0.43 eV a repeat above the clean form, where it has 0.965 fΩ m² against the clean form's 0.952.", "r²SCAN": 0.115, "PBEsol": 0.112, "LAK": 0.121}, {"member": "2.82 per nm²", "note": "The host has changed its form, which the added resistance includes. With the guests taken out again, r²SCAN relaxes it to 0.43 eV a repeat above the clean form, where it has 0.965 fΩ m² against the clean form's 0.952. Fewer than two of the independent searches ended on a form that r²SCAN puts within 0.03 J/m² of this one, so a lower one may well exist.", "r²SCAN": 0.195, "PBEsol": 0.186, "LAK": 0.199}, {"member": "5.64 per nm²", "note": "Fewer than two of the independent searches ended on a form that r²SCAN puts within 0.03 J/m² of this one, so a lower one may well exist.", "r²SCAN": 0.425, "PBEsol": 0.408, "LAK": 0.437}], "agreement": {"margin": 0.02, "all methods": {"on_each_member's_sign": {"agree": 3, "disagree": 0}, "on_each_pair's_order": {"agree": 3, "disagree": 0}}, "PBEsol against r²SCAN": {"on_each_member's_sign": {"agree": 3, "disagree": 0}, "on_each_pair's_order": {"agree": 3, "disagree": 0}, "mean_difference": -0.00967, "mean_absolute_difference_as_percent_of_the_mean_size": 3.9, "mean_absolute_difference_in_changes_between_members_as_percent_of_their_mean_size": 4.5}, "LAK against r²SCAN": {"on_each_member's_sign": {"agree": 3, "disagree": 0}, "on_each_pair's_order": {"agree": 3, "disagree": 0}, "mean_difference": 0.00733, "mean_absolute_difference_as_percent_of_the_mean_size": 3.0, "mean_absolute_difference_in_changes_between_members_as_percent_of_their_mean_size": 2.6}}}, {"quantity": "the segregation energy from the bulk, in eV for each guest, which favours the boundary if negative", "methods_and_checks": ["Plane-wave DFT, of one flat boundary in a small repeat, which r²SCAN relaxed from learned potentials' proposals. Clean, it has about 0.95 fΩ m² in r²SCAN. A resistance is from the Landauer transmission, and leaves out the perfect crystals' ballistic one. We found no usable measurement of what a known amount of an impurity adds to a boundary's resistance. On elemental metals' clean boundaries this method missed its lab check, as in earlier studies, since real polycrystals resisted up to several times as much. These energies haven't been compared with measurements."], "members": [{"member": "1.41 per nm²", "note": "The host has changed its form, which the added resistance includes. With the guests taken out again, r²SCAN relaxes it to 0.43 eV a repeat above the clean form, where it has 0.965 fΩ m² against the clean form's 0.952.", "r²SCAN": -2.6, "PBEsol": -2.57, "RPBE": -2.48}, {"member": "2.82 per nm²", "note": "The host has changed its form, which the added resistance includes. With the guests taken out again, r²SCAN relaxes it to 0.43 eV a repeat above the clean form, where it has 0.965 fΩ m² against the clean form's 0.952. Fewer than two of the independent searches ended on a form that r²SCAN puts within 0.03 J/m² of this one, so a lower one may well exist.", "r²SCAN": -2.59, "PBEsol": -2.55, "RPBE": -2.47}, {"member": "5.64 per nm²", "note": "Fewer than two of the independent searches ended on a form that r²SCAN puts within 0.03 J/m² of this one, so a lower one may well exist.", "r²SCAN": -2.75, "PBEsol": -2.67, "RPBE": -2.62}], "agreement": {"margin": 0.1, "all methods": {"on_each_member's_sign": {"agree": 3, "disagree": 0}, "on_each_pair's_order": {"agree": 1, "disagree": 0, "too_close_to_tell": 2}}, "PBEsol against r²SCAN": {"on_each_member's_sign": {"agree": 3, "disagree": 0}, "on_each_pair's_order": {"agree": 1, "disagree": 0, "too_close_to_tell": 2}, "mean_difference": 0.05, "mean_absolute_difference_as_percent_of_the_mean_size": 1.9, "mean_absolute_difference_in_changes_between_members_as_percent_of_their_mean_size": 31.2}, "RPBE against r²SCAN": {"on_each_member's_sign": {"agree": 3, "disagree": 0}, "on_each_pair's_order": {"agree": 2, "disagree": 0, "too_close_to_tell": 1}, "mean_difference": 0.123, "mean_absolute_difference_as_percent_of_the_mean_size": 4.7, "mean_absolute_difference_in_changes_between_members_as_percent_of_their_mean_size": 6.3}}}]}